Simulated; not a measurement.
{"formula": "ScVF6", "space_group": "Fm-3m", "property": "infrared spectrum", "method": {"name": "r²SCAN+U (U = 1 eV on V), from the harmonic vibrations at Γ and the Born charges, with those charges from Berry phases, and with the electronic permittivity in HSE06", "program": "dft", "known_error": "In our tests of r²SCAN on 200 measured infrared and Raman lines of 41 crystals, half of the frequencies were within 1.6% and nine in ten within 7%, soft ones worst, but no intensity was compared with a measurement; none of those tests was on a magnet."}, "notes": ["In our tests HSE06's electronic permittivity was 5% below the measured one in MnO, and 7 to 25% below PBEsol+U's in four oxides.", "By symmetry, the optical modes are A1g + Eg + T2g, seen in Raman spectra alone; 3T1u, seen in infrared spectra alone; and T1g + T2u, seen in neither.", "Only a few kinds of bond are examined in naming a mode's motion, so it may also stretch others.", "The magnetic order has less symmetry than the atoms, and the modes are averaged over its domains, so any splitting that it causes is left out.", "The lines are at their harmonic, transverse frequencies, and a negative one is imaginary. Stability away from Γ wasn't calculated. Intensities are areas, averaged over directions and for a mole of the formula as it's written. A relative one has the largest as 100, and is null where symmetry forbids the line. Only the main shares of the kinetic energy are given.", "The remaining notes are on the crystal's structure and ground state.", "In our tests on five chlorides and bromides, the gap in r²SCAN with a U was up to 1.5 eV too narrow. We have tested no fluoride, whose gap may be several eV too narrow.", "r²SCAN+U can choose the wrong magnetic order, or give one to a crystal that really has none."], "caution": "Some of these results are doubtful; see the notes after them.", "values": {"infrared_active_lines": 3, "strongest_line_cm-1": null, "as_calculated_for_the_unstable_structure": {"strongest_line_cm-1": 499, "its_intensity_km_per_mol": 3282, "total_intensity_km_per_mol": 4237, "highest_polar_longitudinal_frequency_cm-1": 703, "lines": [{"frequency_cm-1": -33, "symmetry": "T1g", "relative_intensity": null, "raman_active": false, "kinetic_energy": "F 100%"}, {"frequency_cm-1": 165, "symmetry": "T2u", "relative_intensity": null, "raman_active": false, "kinetic_energy": "F 100%"}, {"frequency_cm-1": 230, "symmetry": "T1u", "relative_intensity": 26, "raman_active": false, "kinetic_energy": "F 64%, Sc 24%"}, {"frequency_cm-1": 252, "symmetry": "T2g", "relative_intensity": null, "raman_active": true, "kinetic_energy": "F 100%"}, {"frequency_cm-1": 396, "symmetry": "Eg", "relative_intensity": null, "raman_active": true, "kinetic_energy": "F 100%", "motion": "stretches V–F and Sc–F"}, {"frequency_cm-1": 397, "symmetry": "T1u", "relative_intensity": 3, "raman_active": false, "kinetic_energy": "Sc 51%, V 45%"}, {"frequency_cm-1": 499, "symmetry": "T1u", "relative_intensity": 100, "raman_active": false, "kinetic_energy": "F 77%, V 19%", "motion": "stretches V–F and Sc–F"}, {"frequency_cm-1": 662, "symmetry": "A1g", "relative_intensity": null, "raman_active": true, "kinetic_energy": "F 100%", "motion": "stretches V–F and Sc–F"}]}}, "structure": {"cell": {"a": 7.9}, "sites": [["Sc", "4a", 0, 0, 0], ["V", "4b", 0.5, 0.5, 0.5], ["F", "24e", 0.2547, 0, 0]], "relaxed_in": "r²SCAN+U (U = 1 eV on V)", "starting_structure": "a calculated one, made by putting other elements into a structure from the Materials Project or the Crystallography Open Database and relaxing it with the learned potential PET-OMat"}, "ground_state": {"method": "r²SCAN+U", "program": "dft", "energy_above_hull_meV_per_atom": 6, "magnetic_order": "antiferromagnetic"}, "notes_on_the_results": {"notes": ["No line or strength counts as a value, since the structure is unstable.", "The Born charges, as means over directions and each element's atoms, are 4.07 for Sc, 3.66 for V and −1.29 for F. A line's dipole needn't follow from the mean Born charges, since their principal values run from −2.65 to −0.61 for F. A flat surface's strongest phonon polariton, at which the permittivity is −1, lies at 642 cm⁻¹.", "An imaginary frequency means that in r²SCAN+U the crystal would distort along that vibration. Moving the atoms along the vibration at 33i cm⁻¹ would lower the space group to I4/m, R-3 or C2/m, or further, depending on how its components are combined."]}, "run_times": {"this_property": ["r²SCAN+U finite-difference Γ-point phonons with their ground state (16 atoms, 64 k-points, spin-polarised): 6.6 min on 16 vCPUs (AMD EPYC).", "r²SCAN+U single point with Berry-phase polarisation, 15 runs (16 atoms, 6×6×6 k-mesh, spin-polarised): 24 to 97 s each on 16 vCPUs (AMD EPYC), summing to 16 min.", "HSE06 single point (16 atoms, 24 k-points, spin-polarised): 2.5 min on 16 vCPUs (AMD EPYC).", "HSE06 DFPT permittivity and Born charges with their ground state (16 atoms, 24 k-points, further k-points of its own for the field's response, spin-polarised): 3.4 min on 32 vCPUs (AMD EPYC).", "Together these used 8.4 vCPU-hours."]}}